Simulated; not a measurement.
{"formula": "CuGa2Se4", "space_group": "P-42m", "property": "relaxed structure and formation energy", "method": {"name": "r²SCAN", "program": "dft", "known_error": "On compounds other than oxides and halides in our tests, it missed measured formation enthalpies by 0.06 eV per atom and volumes by 1.6% on average. Its competing phases and elements may have used any of our builds. Put on one zero, their energies agreed within 0.13 meV per atom in nine of ten, but about one magnetic run in fifty ended in another state."}, "notes": ["A learned potential took the relaxation's first steps, and DFT finished it. No distortion of lower symmetry was looked for, except any that an order of spins or orbitals brings, so the crystal may be unstable against one.", "The hull is built from a list of measured and predicted phases of these elements, in the same method. Most of those were relaxed by a learned potential and then loosely by DFT, which in a few left the potential's cell as it was.", "In our tests the cohesive energies of 22 transition metals missed by 0.4 eV per atom on average, and a compound carries its elements' errors in proportion.", "The states at the Fermi level are averaged over about 0.1 eV.", "The formation energy is relative to fcc Cu, α-Ga and trigonal Se."], "caution": "Some of these results are doubtful; see the notes after them.", "values": {"formation_energy_eV_per_atom": -0.542, "energy_above_hull_meV_per_atom": 38, "cohesive_energy_eV_per_atom": 3.35, "band_gap_eV": 0.0, "states_at_fermi_level_per_eV_per_atom": 0.58, "unenhanced_sommerfeld_coefficient_mJ_per_K2_per_mol_of_atoms": 1.37, "density_g_per_cm3": 5.26, "volume_Å3_per_atom": 23.4, "magnetic_order": "none", "dimensions_of_bonding": 3, "is_polar": false, "nearest_neighbours_Å": {"Cu–Se": 2.4, "Ga–Se": 2.42}, "neighbours": {"Cu": "4 Se at 2.40 Å [CuSe₄ tetrahedron]", "Ga": "4 Se at 2.42 Å [GaSe₄ tetrahedron, angles 102 to 117°]", "Se": "1 Cu at 2.40 Å and 2 Ga at 2.42 Å"}, "shortest_distances_of_other_pairs_Å": {"Ga–Ga": 3.76, "Cu–Ga": 3.93}, "lowest_mixture_of_other_formulas": [{"formula": "CuGaSe2", "space_group": "I-42d", "share_of_atoms": 0.571, "formation_energy_eV_per_atom": -0.575, "structure_is_from": "the Materials Project"}, {"formula": "Ga2Se3", "space_group": "Cc", "share_of_atoms": 0.357, "formation_energy_eV_per_atom": -0.704, "structure_is_from": "the Materials Project"}, {"formula": "Se", "share_of_atoms": 0.071}], "energy_above_that_mixture_meV_per_atom": 38}, "structure": {"cell": {"a": 5.313, "c": 5.805}, "sites": [["Cu", "1a", 0, 0, 0], ["Ga", "2f", 0.5, 0, 0.5], ["Se", "4n", 0.2614, 0.2614, 0.2388]], "relaxed_in": "r²SCAN", "before_relaxation": {"source": "a calculated one, made by putting other elements into a structure from the Materials Project or the Crystallography Open Database and relaxing it with the learned potential PET-OMat", "space_group": "P-42m", "cell": {"a": 5.377, "c": 5.849}, "sites": [["Cu", "1a", 0, 0, 0], ["Ga", "2f", 0.5, 0, 0.5], ["Se", "4n", 0.2623, 0.2623, 0.2364]]}}, "notes_on_the_results": {"notes": ["Through its 4 Se, Cu shares corners with 8 Ga. Through its 4 Se, Ga shares corners with 4 Cu and 4 Ga (Ga–Se–Ga 102°).", "Another structure of this formula, one from OQMD in space group I-42m, lies 3 meV per atom below the crystal, which counts as a tie, and has nearly the same volume.", "No lower state came from starting with parallel or opposed spins."]}, "run_times": {"relaxation_and_ground_state": ["r²SCAN single point, 12 runs: from 10 s (7 atoms, 192 k-points, light settings) to 31 s (14 atoms, 96 k-points, spin-polarised, light settings) on 4 vCPUs, summing to 3.7 min.", "r²SCAN relaxation (7 atoms, 250 k-points, 5 steps): 31 s on 4 vCPUs (Intel Xeon).", "r²SCAN relaxation (7 atoms, 588 k-points, 4 steps): 11 s on 16 vCPUs (AMD EPYC).", "r²SCAN single point with band energies (7 atoms, 288 k-points, bands at 153 k-points): 29 s on 4 vCPUs (AMD EPYC).", "Together these used 22 vCPU-minutes."]}}